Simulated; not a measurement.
{"formula": "SmSBr", "space_group": "Pmmn", "property": "effective masses", "method": {"name": "r²SCAN+rVV10 without spin–orbit coupling or phonons, as the bare bands' conductivity masses, averaged over each edge's carriers at 300 K", "program": "Our DFT code and BoltzTraP2 26.3.1", "known_error": "We have no test with 4f electrons in the core, and in our tests against HSE06 with spin–orbit coupling, r²SCAN's mean masses were 8% off for the electrons of 12 semiconductors and 13% off for the holes of nine, which were mostly too light."}, "notes": ["The layers lie in the ab plane.", "A carrier's mass is the harmonic mean over directions.", "The distance to the next band is the least at one k-point, among the states within 0.1 eV of the edge.", "Real 4f levels, which are left out, can lie within the gap, and then take the place of a band edge.", "Values are capped at 50 mₑ. A heavier mass is only rough, and the interpolation's noise can make it far too light.", "The remaining notes are on the crystal's structure and ground state.", "Sm is calculated as trivalent, with its 4f electrons held in the core, so their moment and levels are left out. Its PAW file is pslibrary's, regenerated with an added f projector that was set by agreement with VASP.", "Sm's empty 4f level may really lie below the conduction band, and narrow the gap.", "The gap in r²SCAN+rVV10 is usually too narrow, unless a real 4f level lies inside it."], "caution": "The crystal's structure or ground state is in some doubt; see the notes after the results.", "values": {"electron_mass_mₑ": 0.83, "electron_masses_by_direction_mₑ": {"along a": 0.51, "along c": 0.8, "along b": 2.5}, "electron_mass_within_layers_mₑ": 0.84, "electron_density_of_states_mass_mₑ": 1.1, "effective_density_of_conduction_states_at_300_K_per_cm3": 2.7e+19, "conduction_bottom_at": "Γ", "distance_to_the_next_conduction_band_eV": 0.19, "hole_mass_mₑ": 0.53, "hole_masses_by_direction_mₑ": {"along b": 0.21, "along a": 1.1, "along c": "over 50"}, "hole_mass_within_layers_mₑ": 0.35, "hole_density_of_states_mass_mₑ": 1.8, "effective_density_of_valence_states_at_300_K_per_cm3": 6e+19, "valence_top_at": "Γ", "distance_to_the_next_valence_band_eV": 0.16}, "structure": {"origin_choice": 2, "cell": {"a": 4.197, "b": 5.446, "c": 7.956}, "sites": [["Sm", "2a", 0.25, 0.25, 0.1495], ["S", "2b", 0.25, 0.75, 0.0839], ["Br", "2b", 0.25, 0.75, 0.6039]], "relaxed_in": "r²SCAN+rVV10", "starting_structure": "a calculated one from the Open Quantum Materials Database"}, "ground_state": {"method": "r²SCAN+rVV10", "program": "our DFT code", "energy_above_hull_meV_per_atom": 48, "magnetic_order_without_4f_moments": "none"}, "notes_on_the_results": {"notes": ["Holes, whose edge lies at Γ: 0.21 mₑ along b, 1.05 along a and 5700 along c, with a harmonic mean of 0.53. Within the layers the mass runs from 0.21 mₑ along b to 1.05 along a, with a harmonic mean of 0.35. Their density-of-states mass, with all bands and valleys, is 1.79 mₑ. At the edge's own wavevector, the next band lies 0.22 eV lower. Among the states within 0.1 eV of the edge, that vertical distance falls to about 0.16 eV.", "The remaining notes are on the crystal's structure and ground state.", "The crystal's relaxation moved far from the starting structure.", "The crystal lies 48 meV per atom above another structure of this formula, one from the Materials Project in space group P2_1/c."]}, "run_times": {"this_property": ["Our DFT code, r²SCAN+rVV10 single point with band energies, 2 runs (6 atoms, 48 k-points): 7 s (bands at 1 k-point) and 12 s (bands at 60 k-points) on 4 vCPUs (Intel Xeon).", "Our DFT code, r²SCAN+rVV10 single point with band energies, 5 runs (6 atoms, 48 k-points): from 3 s to 10 s (both of those: bands at 253 k-points) on 16 vCPUs, summing to 30 s.", "BoltzTraP2, band interpolation and Boltzmann transport (6 atoms, 5 bands, 813 irreducible k-points): 23 s on 4 vCPUs (AMD EPYC).", "Together these used 11 vCPU-minutes."]}}